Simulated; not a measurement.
{"formula": "Ba6Bi3O2", "space_group": "I4/mmm", "property": "Bader charges", "method": {"name": "r²SCAN+rVV10, with Bader's analysis of the density", "program": "our DFT code", "known_error": "In our tests on over 100 crystals, our DFT code's and VASP's mean charges of an element differed by 0.01 e in the median, and by about 0.3 e at most, in perchlorates, where our DFT code's match a calculation with all the electrons."}, "notes": ["A Bader charge is not an oxidation state: in a salt it's usually smaller, and in an alloy it also counts how the atoms share the space.", "Our own script averages the atoms' charges, and gives any maximum of the density on a bond between two like atoms of a non-metal or metalloid to those atoms.", "Electrons between the atoms, as in an electride, count as an atom's unless the density has a maximum there.", "The values leave out spin–orbit coupling."], "caution": "The crystal's structure or ground state is in some doubt; see the notes after the results.", "structure": {"cell": {"a": 5.301, "c": 28.404}, "sites": [["Ba", "4e", 0, 0, 0.3052], ["Ba", "8g", 0, 0.5, 0.0857], ["Bi", "2a", 0, 0, 0], ["Bi", "4e", 0, 0, 0.1753], ["O", "4e", 0, 0, 0.3944]], "relaxed_in": "r²SCAN+rVV10", "starting_structure": "a calculated one from the Alexandria database"}, "values": {"mean_charges_e": {"Ba": 1.32, "Bi": -1.66, "O": -1.47}, "mean_basin_volumes_Å3": {"Ba": 29.6, "Bi": 61.2, "O": 18.9}}, "ground_state": {"method": "r²SCAN+rVV10", "program": "our DFT code", "energy_above_hull_meV_per_atom": 64, "magnetic_order": "none"}, "notes_on_the_results": {"notes": ["The remaining notes are on the crystal's structure and ground state.", "Spin–orbit coupling takes the ground state's density of states at the Fermi level from 0.54 to 0.36 per eV per atom. So large a change may come from a sharp peak, and is then unreliable."]}, "run_times": {"this_property": ["Our DFT code, r²SCAN+rVV10 single point with Bader charges (11 atoms, 256 k-points): 10 s on 16 vCPUs (AMD EPYC)."]}}